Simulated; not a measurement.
{"formula": "CuZn2(AsO4)2", "space_group": "P-1", "property": "electronic permittivity and Born charges", "method": {"name": "HSE06 perturbation theory, with the ions held, on the structure from r²SCAN, in its magnetic order", "program": "dft", "known_error": "In our tests of HSE06 on 15 magnetic insulators, beside four in which it gave no value or didn't finish, the electronic permittivity was typically 6% from the measured one, and no crystal's mean error was much over 10%, except in two compounds of Eu, whose values were 20 and 51% too high."}, "notes": ["The indices and the reflectance, at normal incidence, hold well below the gap and above the vibrations, and the polarisability is by Clausius and Mossotti's relation. A single permittivity is a mean over directions, and the single index and the reflectance follow from the mean electronic permittivity. The principal indices are listed lowest first, and the birefringence is their spread.", "Tensors have x along a and y in the plane of a and b, and a Born tensor is that of the atom at its site's listed position, with a row for each direction of the field. An element's sites are numbered in the structure's order.", "The structure's stability wasn't tested in HSE06.", "The remaining notes are on the crystal's structure and ground state.", "r²SCAN can choose the wrong magnetic order, or give one to a crystal that really has none."], "caution": "Some of these results are doubtful; see the notes after them.", "structure": {"cell": {"a": 5.072, "b": 5.303, "c": 6.69, "alpha": 69.7, "beta": 86.91, "gamma": 67.95}, "sites": [["Cu", "1a", 0, 0, 0], ["Zn", "2i", 0.2707, 0.2364, 0.3132], ["As", "2i", 0.3639, 0.3602, 0.7752], ["O", "2i", 0.1319, 0.6985, 0.6521], ["O", "2i", 0.2329, 0.2073, 0.0068], ["O", "2i", 0.3164, 0.6284, 0.1666], ["O", "2i", 0.4096, 0.1543, 0.6215]], "relaxed_in": "r²SCAN", "starting_structure": "a measured one from the Crystallography Open Database"}, "values": {"electronic_permittivity": 3.33, "refractive_index": 1.82, "principal_refractive_indices": [1.77, 1.825, 1.875], "birefringence": 0.104, "reflectance_below_the_gap": 0.085, "electronic_polarisability_Å3_per_formula_unit": 16.2, "electronic_permittivity_tensor": [[3.46, -0.04, 0.1], [-0.04, 3.33, -0.07], [0.1, -0.07, 3.19]], "born_charges_e": [{"site": "Cu", "mean": 1.98, "tensor": [[2.56, -0.12, 0.51], [0.07, 2.05, -0.34], [0.15, -0.64, 1.32]]}, {"site": "Zn", "mean": 2.42, "tensor": [[2.22, 0.07, 0.05], [-0.23, 2.47, 0.09], [0.26, 0.14, 2.56]]}, {"site": "As", "mean": 3.54, "tensor": [[3.74, -0.2, -0.14], [-0.04, 3.43, -0.07], [-0.03, 0.17, 3.44]]}, {"site": "O1", "mean": -1.61, "tensor": [[-1.82, 0.45, -0.08], [0.48, -1.72, 0.21], [-0.12, 0.14, -1.28]]}, {"site": "O2", "mean": -1.75, "tensor": [[-1.86, -0.28, 0.41], [-0.24, -1.42, 0.05], [0.35, 0.13, -1.98]]}, {"site": "O3", "mean": -1.75, "tensor": [[-2.34, -0.04, -0.32], [-0.1, -1.59, 0.31], [-0.31, 0.33, -1.32]]}, {"site": "O4", "mean": -1.83, "tensor": [[-1.21, 0.06, -0.17], [0.09, -2.2, -0.41], [-0.23, -0.59, -2.08]]}]}, "measured": ["Measured: refractive index 1.795 (stranskiite, at 589 nm, least principal value).", "Measured: refractive index 1.842 (stranskiite, at 589 nm, middle principal value)."], "ground_state": {"method": "r²SCAN", "program": "dft", "energy_above_hull_meV_per_atom": 0, "magnetic_order": "antiferromagnetic"}, "notes_on_the_results": {"notes": ["The field's k-mesh was a little too coarse. So HSE06's response is corrected by half of the change that PBEsol+U shows from that mesh to a converged one, since HSE06's electronic permittivity changed by about that share in our tests. Uncorrected, the mean electronic permittivity is 3.30.", "The remaining notes are on the crystal's structure and ground state.", "Without a U, the gap in r²SCAN of a compound with moments on an open d shell can be several times too narrow."]}, "run_times": {"this_property": ["HSE06 single point (26 atoms, 18 k-points, spin-polarised): 45 s on 16 vCPUs (AMD EPYC).", "HSE06 DFPT permittivity and Born charges with their ground state (26 atoms, 18 k-points, spin-polarised): 25 min on 32 vCPUs (AMD EPYC).", "PBEsol+U single point, 3 runs (26 atoms, spin-polarised): from 7 s (36 k-points) to 21 s (144 k-points) on 16 vCPUs (AMD EPYC), summing to 39 s.", "PBEsol+U search for the lowest filling of the orbitals (26 atoms, 12 k-points, spin-polarised, light settings): 19 s on 4 vCPUs (AMD EPYC).", "PBEsol+U single point with band energies, 2 runs (26 atoms, 144 k-points, spin-polarised): 27 s (bands at 39 k-points) and 44 s (bands at 129 k-points) on 16 vCPUs (AMD EPYC).", "PBEsol+U DFPT permittivity and Born charges with their ground state (26 atoms, 18 k-points, spin-polarised): 2.4 min on 16 vCPUs (AMD EPYC).", "PBEsol+U DFPT permittivity and Born charges with their ground state (26 atoms, 60 k-points, 240-point k-mesh for the field's response in a reduced basis, spin-polarised): 8.4 min on 32 vCPUs (AMD EPYC).", "Together these used 19 vCPU-hours."]}}